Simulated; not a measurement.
{"formula": "RbH2Cl3", "space_group": "C2/c", "property": "refractive index and optical absorption", "method": {"name": "r²SCAN by independent particles, moved to HSE06's gap, without excitons, local fields, phonons or spin–orbit coupling", "program": "dft", "known_error": "In our tests on 54 crystals with direct gaps over 1.2 eV, it missed the refractive index measured below the gap by 3% on average, while Abbe numbers were about a quarter too high, and absorption near the edge was often only half the measured."}, "notes": ["The onsets rest on HSE06's gap, which is too narrow in such halides, and leave out excitons, which lower a real edge and so take back part of that error. In our tests on five, that gap lay from 1.5 eV under the measured edge of absorption to 0.3 above it.", "The remaining notes are on the crystal's structure and ground state.", "The gap of a halide in r²SCAN is typically 25 to 35% too narrow, by our tests."], "structure": {"cell": {"a": 11.002, "b": 8.003, "c": 7.123, "beta": 112.91}, "sites": [["Rb", "4e", 0, 0.2308, 0.25], ["H", "8f", 0.1206, 0.332, 0.7286], ["Cl", "4e", 0, 0.8214, 0.25], ["Cl", "8f", 0.1972, 0.4456, 0.6803]], "relaxed_in": "r²SCAN", "starting_structure": "a guess, made by putting other elements into another crystal's structure, and relaxing or resizing it with learned potentials"}, "values": {"refractive_index_at_long_wavelengths": 1.59, "electronic_permittivity": 2.53, "refractive_index_at_589_nm": 1.61, "refractive_index_at_589_nm_by_polarisation": {"at 34° from c": 1.52, "along b": 1.64, "at 12° from a": 1.67}, "birefringence_at_long_wavelengths": 0.135, "birefringence_at_589_nm": 0.144, "abbe_number": 48, "onset_of_direct_absorption_at_1_per_μm_eV": 6.9, "onset_above_band_gap_eV": 0.11, "onset_of_direct_absorption_at_10_per_μm_eV": 7.59, "direct_absorption_at_589_nm_per_μm": 0, "efficiency_of_an_ideal_solar_cell_0.5_μm_thick_by_direct_absorption_percent": 0.0}, "ground_state": {"method": "r²SCAN", "program": "dft", "energy_above_hull_meV_per_atom": 2, "magnetic_order": "none"}, "notes_on_the_results": {"notes": ["Every transition is moved up by 0.59 eV, which makes the least direct gap 6.79 eV, as in HSE06. That is also its band gap.", "The transition across r²SCAN's least direct gap, at Γ, is allowed: its Kane energy 2|p|²/m is 2.33 eV, as a mean over polarisations. That is summed over the 2 transitions within about 0.03 eV of the lowest. Another strong transition lies only 0.15 eV higher, and isn't counted.", "Some polarisation reaches 1 per μm at 6.82 eV, and at 7.22 eV all of them do, a spread of 0.40 eV. The first polarisation lies along a and the last nearly perpendicular to the ab plane, 89° apart.", "Up to 14 eV, the mean ε₂, smoothed by 0.1 eV, has peaks of 4.5 at 8.3 eV and 3.7 at 9.8 eV."]}, "run_times": {"this_property": ["HSE06 single point with band energies (12 atoms, 3×3×3 k-mesh, bands at 6 k-points): 10 s on 16 vCPUs (AMD EPYC).", "r²SCAN single point with independent-particle optics (12 atoms, 60 k-points, 90 bands, k·p interpolation between the k-points): 74 s on 4 vCPUs (Intel Xeon).", "r²SCAN single point with independent-particle optics (12 atoms, 60 k-points, 1 k-point for the optics, 34 empty bands): 20 s on 4 vCPUs (Intel Xeon).", "Together these used 8.9 vCPU-minutes."]}}